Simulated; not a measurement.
{"formula": "Sr3LaCu4O8", "space_group": "Pmc2_1", "property": "magnetic ground state among collinear orders", "method": {"name": "r²SCAN", "program": "dft", "known_error": "On insulators without a U in our tests, it told rightly whether a magnet has a net moment or is an antiferromagnet in 124 of 135, missed measured ordered moments by 0.4 μB on average, and gave an order to 9 of 22 that really have none. Its competing phases and elements may have used any of our builds. Put on one zero, their energies agreed within 0.13 meV per atom in nine of ten, but about one magnetic run in fifty ended in another state."}, "notes": ["The moments are spins alone, and a site's is that within a sphere whose radius is about 0.4 of its atom's shortest bond.", "A label such as Cu1 counts that element's sites, in the structure's order.", "r²SCAN binds monovalent Cu in oxides too weakly against divalent Cu and the metal, by about 0.1 eV for each Cu atom in our test against measurement. So it makes Cu₂O unstable against CuO and Cu, though the real one is stable."], "caution": "Some of these results are doubtful; see the notes after them.", "structure": {"cell": {"a": 3.662, "b": 10.944, "c": 11.042}, "sites": [["Sr", "2a", 0, 0.0055, 0], ["Sr", "2a", 0, 0.2175, 0.2708], ["Sr", "2a", 0, 0.4888, 0.0653], ["La", "2a", 0, 0.2845, 0.7937], ["Cu", "2b", 0.5, 0.035, 0.7454], ["Cu", "2b", 0.5, 0.2481, 0.531], ["Cu", "2b", 0.5, 0.2478, 0.034], ["Cu", "2b", 0.5, 0.4653, 0.3128], ["O", "2a", 0, 0.064, 0.7278], ["O", "2a", 0, 0.4693, 0.32], ["O", "2b", 0.5, 0.1061, 0.1329], ["O", "2b", 0.5, 0.1365, 0.4138], ["O", "2b", 0.5, 0.1522, 0.8872], ["O", "2b", 0.5, 0.3531, 0.1712], ["O", "2b", 0.5, 0.3566, 0.6534], ["O", "2b", 0.5, 0.387, 0.9277]], "relaxed_in": "r²SCAN", "starting_structure": "a calculated one from the Materials Project"}, "values": {"magnetic_order": "antiferromagnetic", "kind_of_order_is_decided_in_this_method": true, "net_moment_μB_per_formula_unit": 0.0, "site_moments_μB": {"Cu1": [0.45, -0.45], "Cu3": [0.36, -0.36], "Cu4": [0.43, -0.43]}, "list_of_orders": [{"order": "the ground state's order (spins opposed in all of the Cu1–Cu1 pairs at 3.66 Å, all of the Cu4–Cu4 pairs at 3.66 Å, all of the Cu1–Cu3 pairs at 3.88 Å and all at 3.95 Å)", "energy_meV_per_magnetic_atom": -36}, {"order": "spins opposed in all of the Cu1–Cu1 pairs at 3.66 Å, all of the Cu4–Cu4 pairs at 3.66 Å, all of the Cu1–Cu3 pairs at 3.88 Å and none at 3.95 Å", "energy_meV_per_magnetic_atom": -10.2}, {"order": "spins opposed in all of the Cu1–Cu1 pairs at 3.66 Å, all of the Cu4–Cu4 pairs at 3.66 Å, none of the Cu1–Cu3 pairs at 3.88 Å and all at 3.95 Å", "energy_meV_per_magnetic_atom": -6.6}, {"order": "spins opposed in none of the Cu1–Cu1 pairs at 3.66 Å, none of the Cu4–Cu4 pairs at 3.66 Å, all of the Cu1–Cu3 pairs at 3.88 Å and all at 3.95 Å (0.3 μB on Cu)", "energy_meV_per_magnetic_atom": 0}]}, "ground_state": {"method": "r²SCAN", "program": "dft", "energy_above_hull_meV_per_atom": 18}, "notes_on_the_results": {"notes": ["By their coarse meshes of k-points, the list's energies can be several meV off.", "Spins are opposed in all of the Cu1–Cu1 pairs at 3.66 Å and in all of the Cu3–Cu3 pairs at 3.66 Å. The pairs that O bridges at over 140° are Cu–O–Cu at 3.66 to 3.98 Å (157 to 179°), all opposed.", "This is the lowest state found from 30 collinear starts. The list's distances and energies, per magnetic atom, are from rougher runs with fewer k-points, on one structure close to the final one. With the two compared states relaxed and with the full k-points, this state lies 27 meV per magnetic atom below the state that parallel spins led to. Some spins of a parallel start turned over by themselves, so there is no relaxed parallel state to compare with. In the list, the state at 0 is a metal. The atoms that count as magnetic here are 3/4 of the Cu.", "Without a U, the gap in r²SCAN of a compound with moments on an open d shell can be several times too narrow."]}}